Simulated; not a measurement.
{"formula": "ZrRhAu2", "space_group": "I-4m2", "property": "relaxed structure and formation energy", "method": {"name": "r²SCAN", "program": "our DFT code", "known_error": "On alloys and other crystals with few anions or none in our tests, it missed measured formation enthalpies by 0.05 eV per atom and volumes by 1.5% on average. Its competing phases and elements may have used any of our builds. Put on one zero, their energies agreed within 0.13 meV per atom in nine of ten, but about one magnetic run in fifty ended in another state."}, "notes": ["A learned potential took the relaxation's first steps, and DFT finished it. No distortion of lower symmetry was looked for, except any that an order of spins or orbitals brings, so the crystal may be unstable against one.", "The values with spin–orbit coupling rest on a further run, with no atom moved. All the others leave it out. In our tests on six compounds, our DFT code and VASP differed by 0.01 eV per atom on average in the coupling's effect on the formation energy.", "The hull is built from a list of measured and predicted phases of these elements, in the same method. Most of those were relaxed by a learned potential and then loosely by DFT, which in a few left the potential's cell as it was.", "In our tests the cohesive energies of 22 transition metals missed by 0.4 eV per atom on average, and a compound carries its elements' errors in proportion.", "The states at the Fermi level are averaged over about 0.1 eV.", "A label such as Au1 counts that element's sites, in the structure's order.", "The formation energy is relative to ω-Zr (lower in r²SCAN than its usual form), fcc Rh and fcc Au."], "values": {"formation_energy_eV_per_atom": -0.624, "energy_above_hull_meV_per_atom": 11, "cohesive_energy_eV_per_atom": 5.12, "band_gap_eV": 0.0, "states_at_fermi_level_per_eV_per_atom": 0.33, "unenhanced_sommerfeld_coefficient_mJ_per_K2_per_mol_of_atoms": 0.77, "density_g_per_cm3": 14.34, "volume_Å3_per_atom": 17.03, "magnetic_order": "none", "formation_energy_with_spin_orbit_eV_per_atom": -0.649, "band_gap_with_spin_orbit_eV": 0.0, "states_at_fermi_level_with_spin_orbit_per_eV_per_atom": 0.33, "dimensions_of_bonding": 3, "is_polar": false, "nearest_neighbours_Å": {"Rh–Au": 2.88, "Zr–Au": 2.88}, "neighbours": {"Zr": "8 Au (4 at 2.88 and 4 at 2.89 Å) and 4 Rh at 2.89 Å [cuboctahedron]", "Rh": "8 Au (4 at 2.88 and 4 at 2.89 Å) and 4 Zr at 2.89 Å [cuboctahedron]", "Au1": "4 Zr at 2.88 Å, 4 Rh at 2.89 Å and 4 Au at 2.89 Å [cuboctahedron]", "Au2": "4 Rh at 2.88 Å, 4 Zr at 2.89 Å and 4 Au at 2.89 Å [cuboctahedron]"}, "lowest_mixture_of_other_formulas": [{"formula": "ZrAu3", "space_group": "Pmmn", "share_of_atoms": 0.5, "formation_energy_eV_per_atom": -0.548, "structure_is_from": "the Materials Project"}, {"formula": "ZrRh2Au", "space_group": "P4/mmm", "share_of_atoms": 0.5, "formation_energy_eV_per_atom": -0.722, "structure_is_from": "Alexandria"}], "energy_above_that_mixture_meV_per_atom": 11}, "structure": {"cell": {"a": 4.077, "c": 8.197}, "sites": [["Zr", "2a", 0, 0, 0], ["Rh", "2c", 0, 0.5, 0.25], ["Au", "2b", 0, 0, 0.5], ["Au", "2d", 0, 0.5, 0.75]], "relaxed_in": "r²SCAN", "before_relaxation": {"source": "a calculated one from the Alexandria database", "space_group": "I-4m2", "cell": {"a": 4.118, "c": 8.252}, "sites": [["Zr", "2a", 0, 0, 0], ["Rh", "2c", 0, 0.5, 0.25], ["Au", "2b", 0, 0, 0.5], ["Au", "2d", 0, 0.5, 0.75]]}}, "notes_on_the_results": {"notes": ["Another structure of this formula, one built by analogy with a form of HfRhAu₂, in space group P4/nmm, lies 10 meV per atom below the crystal. That structure has a formation energy of −0.633 eV per atom and 17.3 Å³ per atom, and is listed with 8 atoms in its primitive cell. On its own mesh of k-points, that structure's gap is zero in r²SCAN.", "No lower state came from starting with parallel spins."]}, "run_times": {"relaxation_and_ground_state": ["The learned potential PET-MAD, first guess at the structure, which DFT may not use (4 atoms): 12 s on 4 vCPUs (AMD EPYC).", "Our DFT code, r²SCAN single point, 4 runs (4 atoms): from 6 s (432 k-points, light settings) to 11 s (432 k-points, spin-polarised, light settings) on 4 vCPUs (Intel Xeon), summing to 32 s.", "Our DFT code, r²SCAN relaxation (4 atoms, 600 k-points, 4 steps): 16 s on 4 vCPUs (Intel Xeon).", "Our DFT code, r²SCAN relaxation (4 atoms, 3,200 k-points, 4 steps): 18 s on 16 vCPUs (Intel Xeon).", "Our DFT code, r²SCAN single point with band energies (4 atoms, 800 k-points, bands at 278 k-points): 19 s on 4 vCPUs (Intel Xeon).", "Our DFT code, r²SCAN single point with density of states (4 atoms, 2,025 k-points): 18 s on 4 vCPUs (Intel Xeon).", "Our DFT code, r²SCAN+SOC single point with density of states (4 atoms, 2,025 k-points): 34 s on 16 vCPUs (Intel Xeon).", "Together these used 20 vCPU-minutes."]}}